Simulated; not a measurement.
{"formula": "Li2In2GeSe6", "space_group": "Cc", "property": "relaxed structure and ground state", "method": {"name": "vdW-DF2", "program": "VASP 6.6.1", "in_general": "The crystal is relaxed with density functional theory in VASP, a plane-wave PAW code, using vdW-DF2, a nonlocal van der Waals functional, with spin. DFT starts from a learned potential's guess (PET-MAD or PET-OMat) where that lies near the starting structure, and from the starting structure too where the guess goes far. A few collinear magnetic orders are tried wherever a moment survives, and the relaxation keeps the starting symmetry unless such an order lowers it. All this is at 0 K, for perfectly ordered crystals, without zero-point energy, spin–orbit coupling or a Hubbard U. VASP gives the energies, forces and stresses, and our own optimiser moves the atoms and the cell, with the stress corrected for the finite cutoff."}, "values": {"volume_Å3_per_atom": 29.03, "density_g_per_cm3": 4.11, "formation_energy_eV_per_atom": -0.708, "band_gap_eV": 0.9, "least_direct_gap_eV": 0.9, "magnetic_order": "none"}, "structure": {"cell": {"a": 13.315, "b": 7.72, "c": 13.246, "beta": 110.26}, "sites": [["Li", "4a", 0, 0.1061, 0], ["Li", "4a", 0.2063, 0.2905, 0.6638], ["In", "4a", 0.0187, 0.4046, 0.3106], ["In", "4a", 0.3419, 0.0714, 0.0048], ["Ge", "4a", 0.2712, 0.2342, 0.2488], ["Se", "4a", 0.015, 0.25, 0.4942], ["Se", "4a", 0.1944, 0.2619, 0.0552], ["Se", "4a", 0.1987, 0.9763, 0.3012], ["Se", "4a", 0.2223, 0.4888, 0.3287], ["Se", "4a", 0.3914, 0.2315, 0.6186], ["Se", "4a", 0.4643, 0.2493, 0.3062]], "relaxed_in": "vdW-DF2", "starting_structure": "a measured one from the Crystallography Open Database", "before_relaxation": {"space_group": "Cc", "cell": {"a": 12.723, "b": 7.453, "c": 12.67, "beta": 109.83}, "sites": [["Li", "4a", 0, 0.099, 0], ["Li", "4a", 0.2073, 0.306, 0.6514], ["In", "4a", 0.0189, 0.4084, 0.3067], ["In", "4a", 0.3421, 0.0711, 0.0029], ["Ge", "4a", 0.2721, 0.2323, 0.2472], ["Se", "4a", 0.0131, 0.2558, 0.4877], ["Se", "4a", 0.1963, 0.264, 0.0536], ["Se", "4a", 0.1995, 0.9772, 0.3009], ["Se", "4a", 0.2247, 0.4853, 0.3295], ["Se", "4a", 0.3947, 0.2253, 0.6164], ["Se", "4a", 0.4654, 0.248, 0.299]]}}, "measured": ["Measured at an unlisted temperature: a = 12.723 Å, b = 7.453 Å, c = 12.670 Å and β = 109.83° (Yin et al., Inorganic Chemistry, 2012; COD 4329226). The relaxed volume is 13.0% larger. In the measured cell, the relaxed fractional coordinates put every atom within 0.17 Å of its measured place."], "notes_on_the_results": {"notes": ["Relaxed Li₂In₂GeSe₆: space group Cc, 22 atoms in the primitive cell, 29.03 Å³ per atom, 4.11 g/cm³", "Neighbours: Li1 and Li2 have 4 Se at 2.69 to 2.78 Å [LiSe₄, with angles of 85 to 121°]. In1 and In2 have 4 Se at 2.72 to 2.75 Å [InSe₄, with angles of 90 to 118°]. Ge has 4 Se (3 at 2.42 and 1 at 2.43 Å) [GeSe₄ tetrahedron, angles 104 to 116°]. Se1 and Se5 have 2 In at 2.73 to 2.74 Å and 2 Li at 2.76 to 2.78 Å. Se2, Se3, Se4 and Se6 have 1 Ge at 2.42 to 2.43 Å, 1 Li at 2.69 to 2.77 Å and 1 In at 2.72 to 2.75 Å. The shortest Li–Ge distance is 3.85 Å and In–Ge 3.87 Å.", "DFT ends in this structure both from the starting structure and from a learned potential's guess.", "Formation energy: −0.708 eV per atom, from bcc Li (space group Im-3m), tetragonal In (space group I4/mmm), Ge (space group Fd-3m) and trigonal Se (space group P3_121).", "Magnetism: no moments survive from a start with parallel spins.", "Band gap (vdW-DF2): 0.90 eV, direct, at Γ."]}, "run_times": {"this_calculation": ["The learned potential PET-MAD, first guess at the structure, which DFT may not use (22 atoms): 12 s on 4 vCPUs (AMD EPYC).", "VASP, vdW-DF2 single point, 3 runs (22 atoms): from 2.3 min to 3.5 min (both of those: 15 k-points, spin-polarised, light settings) on 32 vCPUs (AMD EPYC), summing to 8.5 min.", "The learned potential PET-OMat, finite-difference Hessian to precondition DFT's relaxation, 3 runs (22 atoms): 13 to 16 s each on 4 vCPUs (AMD EPYC), summing to 44 s.", "VASP, vdW-DF2 relaxation, 3 runs (22 atoms): from 3.8 min (15 k-points, 3 steps) to 7.7 min (18 k-points, 4 steps) on 32 vCPUs (AMD EPYC), summing to 17 min.", "VASP, vdW-DF2 single point with band energies (22 atoms, 32 k-points, bands at 103 k-points): 15 min on 32 vCPUs (AMD EPYC).", "Together these used 22 vCPU-hours."]}}